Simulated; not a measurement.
{"material": "amorphous Sn₅₈Zn₂₃In₁₉ oxide", "family": "amorphous oxide semiconductors", "design": {"base": "Sn", "second": "Zn", "second_percent": 23, "third": "In", "third_percent": 19, "fourth": null, "fourth_percent": 0}, "nominal_atomic_percent": {"In": 7.1, "O": 62.62, "Sn": 21.68, "Zn": 8.6}, "method": "One cell of this glass, which learned potentials quenched from the melt and DFT then relaxed. One cell's values scatter about the glass's. Springs kept the hot anions from pairing. So fast a quench leaves more disorder than a real glass has, and the composition may really crystallise or unmix. VASP then calculated the cells in r²SCAN+rVV10 at one k-point, without spin. A learned potential proposes how the ions follow a strain or a field, and directions in which it slides are pinned. That can leave one cell's modulus a fifth too high. The moduli are Voigt's averages, an upper bound. Neighbours are counted within 1.32 times the cation's usual distance to its three nearest anions, and their means are over the cations. The mean bond length averages each kind of bond's median. The formation energy is from the elements' crystals and molecules, with no correction. The electrons' responses are plain r²SCAN's. The spectrum is of independent electrons on a finer mesh, with the empty bands raised by HSE06's shift. Tauc's line is fitted where α is 30,000 to 200,000 per cm, and no gap is given where it ends well below the cells' lowest transitions. The index is at 633 nm, from ε∞ in a finite field, with that spectrum's dispersion.", "check_against_measurements": {"summary": "Against measurements on dense films and bulk glasses of oxides and oxynitrides, this method's mean error, and its root-mean-square error in a change, were: density 1% low and 5% (45 cases); Young's modulus 18% low and 21% (29 cases); index 1% high and 3% (34 cases); dielectric constant κ 3% low and 37% (76 cases); Tauc gap 13% low and 23% (31 cases, and 1 with no value). Over amorphous materials of all sorts, they were 1% high and 2% for 50 bond lengths, and 1% high and 13% for 53 coordination numbers. No formation energy or thermal conductivity was compared.", "properties": {"density": {"bar": "met", "least_change_taken_as_resolved": "12%"}, "Young's modulus": {"bar": "missed, with an error in a change of 21% (23% among films), against a bar of 11% and 64% for predicting no change", "least_change_taken_as_resolved": "26%"}, "refractive index": {"bar": "missed, with an error in a change of 4.1% among films, against a bar of 3.5% and 19% for predicting no change", "least_change_taken_as_resolved": "7%"}, "dielectric constant κ": {"bar": "missed, with an error in a change of 37% (45% among films), against a bar of 15% and 90% for predicting no change", "least_change_taken_as_resolved": "57%"}, "mean bond length": {"bar": "missed, with an error in a change of 2.7% among films, against a bar of 2% and 22% for predicting no change", "least_change_taken_as_resolved": "4%"}, "mean coordination number": {"bar": "missed, with an error in a change of 13% (15% among films), against a bar of 10% and 69% for predicting no change", "least_change_taken_as_resolved": "17%"}}}, "atoms_in_the_cell": {"In": 8, "O": 62, "Sn": 21, "Zn": 8}, "density_g_per_cm3": 6.237, "youngs_modulus_gpa": 105.114, "mean_coordination": 5.324, "mean_bond_length_angstrom": 2.07, "formation_energy_ev_per_atom": -1.702, "bulk_modulus_gpa": 104.13, "shear_modulus_gpa": 39.464, "failures": [], "structure_from_the_learned_potential": {"cubic_cell_side_angstrom": 10.964, "positions_angstrom": {"In": [[0.158, 7.527, 9.359], [4.728, 2.982, 7.373], [1.675, 1.59, 8.065], [1.144, 7.63, 1.964], [9.319, 6.108, 1.213], [7.549, 8.613, 10.243], [1.706, 4.465, 2.262], [9.703, 9.897, 2.146]], "O": [[6.147, 5.36, 1.514], [4.409, 5.047, 10.676], [8.299, 0.474, 8.505], [0.059, 5.912, 2.69], [4.252, 6.96, 6.106], [6.982, 6.601, 7.653], [9.845, 9.929, 4.257], [5.676, 1.113, 7.094], [0.81, 2.747, 6.619], [4.136, 2.461, 0.725], [2.754, 6.333, 1.582], [9.641, 1.532, 10.351], [6.695, 1.806, 10.765], [5.327, 0.9, 4.197], [3.405, 2.103, 5.914], [5.125, 4.873, 4.469], [1.533, 4.478, 4.322], [0.791, 9.648, 9.795], [0.79, 3.629, 8.94], [6.498, 9.474, 8.762], [4.804, 7.624, 2.91], [10.803, 7.312, 0.389], [3.337, 0.264, 1.918], [0.816, 9.652, 2.07], [7.722, 3.03, 4.296], [10.912, 0.284, 7.52], [8.525, 4.585, 2.42], [9.367, 8.726, 8.87], [1.266, 1.335, 10.222], [9.845, 4.633, 5.548], [1.763, 3.871, 0.322], [7.24, 6.501, 4.547], [5.772, 8.232, 0.555], [1.158, 5.712, 6.598], [9.496, 4.476, 10.627], [6.042, 2.943, 2.296], [1.759, 7.392, 4.124], [8.084, 9.027, 6.276], [5.47, 9.59, 6.256], [9.843, 6.089, 8.223], [2.695, 2.661, 3.095], [7.966, 6.635, 10.551], [3.693, 10.304, 10.146], [3.437, 2.482, 9.063], [7.214, 9.741, 3.49], [8.295, 0.871, 5.811], [8.91, 3.546, 7.951], [2.879, 10.914, 7.435], [3.689, 4.834, 7.842], [8.663, 1.02, 2.478], [1.851, 6.163, 9.372], [8.889, 7.909, 2.45], [10.899, 3.015, 1.835], [3.383, 9.817, 4.509], [9.942, 7.408, 5.387], [1.358, 0.502, 4.876], [3.874, 7.893, 8.633], [6.716, 3.984, 9.497], [8.8, 10.091, 0.222], [6.426, 3.955, 6.735], [10.514, 2.128, 4.474], [1.434, 8.207, 7.631]], "Sn": [[8.415, 8.306, 4.407], [9.358, 2.861, 3.076], [2.695, 6.595, 7.557], [4.656, 6.621, 1.047], [10.926, 3.024, 10.756], [2.574, 9.463, 8.761], [8.189, 5.254, 9.115], [10.007, 10.651, 9.305], [5.831, 3.577, 0.308], [6.729, 4.632, 3.347], [3.066, 0.958, 0.0], [10.339, 0.387, 5.555], [1.669, 2.536, 4.841], [3.631, 7.878, 4.446], [4.234, 0.178, 5.872], [6.043, 5.775, 6.038], [0.228, 5.995, 4.765], [4.421, 1.812, 2.695], [7.104, 10.588, 7.157], [10.737, 4.365, 7.326], [2.761, 4.389, 9.654]], "Zn": [[9.052, 7.632, 7.187], [8.122, 3.052, 6.176], [7.303, 0.703, 4.047], [8.078, 0.939, 0.647], [7.907, 2.231, 9.219], [6.133, 8.914, 2.281], [5.533, 8.207, 7.749], [1.989, 10.545, 3.276]]}}, "structure_relaxed_by_dft": {"cubic_cell_side_angstrom": 10.946, "positions_angstrom": {"In": [[0.153, 7.515, 9.327], [4.727, 2.977, 7.383], [1.663, 1.581, 8.064], [1.133, 7.622, 1.947], [9.296, 6.105, 1.21], [7.545, 8.599, 10.237], [1.708, 4.458, 2.264], [9.699, 9.907, 2.144]], "O": [[6.126, 5.355, 1.515], [4.397, 5.051, 10.649], [8.294, 0.474, 8.49], [0.058, 5.899, 2.68], [4.247, 6.949, 6.096], [6.971, 6.587, 7.638], [9.848, 9.909, 4.25], [5.686, 1.122, 7.079], [0.809, 2.738, 6.611], [4.126, 2.468, 0.721], [2.753, 6.334, 1.575], [9.624, 1.53, 10.336], [6.672, 1.807, 10.749], [5.32, 0.893, 4.189], [3.414, 2.111, 5.904], [5.099, 4.872, 4.445], [1.561, 4.48, 4.324], [0.8, 9.627, 9.776], [0.775, 3.63, 8.929], [6.49, 9.459, 8.76], [4.802, 7.612, 2.901], [10.782, 7.293, 0.373], [3.354, 0.245, 1.907], [0.823, 9.651, 2.052], [7.697, 3.015, 4.292], [10.899, 0.274, 7.519], [8.508, 4.581, 2.414], [9.35, 8.711, 8.854], [1.257, 1.33, 10.231], [9.844, 4.608, 5.499], [1.752, 3.881, 0.324], [7.227, 6.491, 4.536], [5.757, 8.238, 0.543], [1.149, 5.703, 6.592], [9.458, 4.459, 10.616], [6.035, 2.938, 2.29], [1.748, 7.394, 4.112], [8.067, 9.018, 6.258], [5.449, 9.569, 6.267], [9.82, 6.07, 8.207], [2.692, 2.641, 3.086], [7.939, 6.616, 10.535], [3.697, 10.275, 10.136], [3.432, 2.474, 9.061], [7.196, 9.731, 3.497], [8.299, 0.872, 5.808], [8.889, 3.53, 7.935], [2.888, 10.902, 7.431], [3.681, 4.823, 7.824], [8.664, 1.023, 2.475], [1.842, 6.164, 9.355], [8.895, 7.911, 2.438], [10.882, 3.018, 1.839], [3.383, 9.797, 4.502], [9.918, 7.388, 5.384], [1.383, 0.489, 4.897], [3.868, 7.863, 8.641], [6.672, 3.986, 9.464], [8.791, 10.078, 0.224], [6.411, 3.95, 6.714], [10.522, 2.104, 4.451], [1.447, 8.206, 7.586]], "Sn": [[8.407, 8.295, 4.392], [9.346, 2.868, 3.089], [2.69, 6.582, 7.539], [4.651, 6.624, 1.032], [10.904, 3.025, 10.746], [2.579, 9.444, 8.743], [8.167, 5.236, 9.099], [9.991, 10.631, 9.306], [5.812, 3.581, 0.303], [6.718, 4.623, 3.343], [3.07, 0.956, 10.942], [10.341, 0.377, 5.552], [1.678, 2.533, 4.838], [3.623, 7.862, 4.431], [4.229, 0.181, 5.86], [6.025, 5.764, 6.02], [0.235, 5.991, 4.75], [4.419, 1.801, 2.687], [7.09, 10.564, 7.154], [10.705, 4.351, 7.299], [2.746, 4.389, 9.637]], "Zn": [[9.001, 7.605, 7.177], [8.068, 2.974, 6.187], [7.296, 0.717, 4.04], [8.061, 0.946, 0.651], [7.884, 2.224, 9.203], [6.109, 8.93, 2.273], [5.526, 8.174, 7.76], [1.985, 10.53, 3.275]]}}, "run_times": ["melt and quench on the learned potential PET-MAD-S 1.6 (with VASP's single points, to correct its pressure), 6 runs (99 to 104 atoms): 2,344 to 10,577 s each on 16 vCPUs (AMD EPYC, Intel Xeon).", "r²SCAN+rVV10 relaxation in VASP, 6 runs (99 to 104 atoms): 620 to 2,904 s each on 16 vCPUs (AMD EPYC, Intel Xeon).", "r²SCAN response to a field in VASP, 4 runs (99 to 104 atoms): 1,950 to 4,222 s each on 16 vCPUs (AMD EPYC).", "r²SCAN+rVV10 force constants in VASP, 4 runs (99 to 104 atoms): 1,351 to 2,558 s each on 16 vCPUs (AMD EPYC, Intel Xeon).", "r²SCAN+rVV10 elastic constants in VASP, 6 runs (99 to 104 atoms): 1,755 to 2,612 s each on 16 vCPUs (AMD EPYC, Intel Xeon).", "HSE06 levels in VASP, 4 runs (99 to 104 atoms): 183 to 405 s each on 16 vCPUs (AMD EPYC).", "r²SCAN optical spectrum in VASP, 4 runs (99 to 104 atoms): 1,048 to 2,346 s each on 16 vCPUs (AMD EPYC)."]}